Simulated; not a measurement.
{"formula": "Mn4SnH2Si4B2O18", "space_group": "P-1", "property": "refractive index and optical absorption", "method": {"name": "r²SCAN+U by independent particles, moved to HSE06's gap, without excitons, local fields, phonons or spin–orbit coupling", "program": "dft", "known_error": "We have no test on magnets, and in our tests on 54 other crystals with direct gaps over 1.2 eV, it missed the refractive index measured below the gap by 3% on average."}, "notes": ["In a magnet one shift for all transitions is crude, and those within an ion's own shell, which colour many such crystals, are missing.", "The onsets share the error of HSE06's gap. We have no test on such salts of divalent manganese, and in our tests on ten ionic halides without moments, to which it gave 4 to 6 eV, HSE06 was 1.1 to 2.6 eV narrower than the measured band gap.", "The remaining notes are on the crystal's structure and ground state.", "In our tests on oxides of divalent Mn or Ni, the gap in r²SCAN with a U was mostly too narrow, by up to 1.8 eV.", "r²SCAN+U can choose the wrong magnetic order, or give one to a crystal that really has none."], "values": {"refractive_index_at_long_wavelengths": 1.68, "electronic_permittivity": 2.82, "refractive_index_at_589_nm": 1.7, "refractive_index_at_589_nm_by_polarisation": {"at 45° from c": 1.69, "at 3° from a": 1.7, "at 34° from b": 1.7}, "birefringence_at_long_wavelengths": 0.018, "birefringence_at_589_nm": 0.018, "abbe_number": 60, "onset_of_direct_absorption_at_1_per_μm_eV": 5.31, "onset_above_band_gap_eV": 0.78, "onset_of_direct_absorption_at_10_per_μm_eV": 7.07, "direct_absorption_at_589_nm_per_μm": 0, "efficiency_of_an_ideal_solar_cell_0.5_μm_thick_by_direct_absorption_percent": 0.0}, "structure": {"cell": {"a": 6.99, "b": 7.37, "c": 7.678, "alpha": 78.27, "beta": 62.97, "gamma": 76.93}, "sites": [["Mn", "2i", 0.0415, 0.2878, 0.2638], ["Mn", "2i", 0.4547, 0.7234, 0.7357], ["Sn", "1a", 0, 0, 0], ["H", "2i", 0.3291, 0.9516, 0.3412], ["Si", "2i", 0.246, 0.6743, 0.2226], ["Si", "2i", 0.3168, 0.3269, 0.7572], ["B", "2i", 0.1795, 0.1239, 0.5686], ["O", "2i", 0.0239, 0.7472, 0.4101], ["O", "2i", 0.1464, 0.9571, 0.709], ["O", "2i", 0.1574, 0.2204, 0.963], ["O", "2i", 0.2495, 0.55, 0.734], ["O", "2i", 0.2507, 0.8052, 0.0223], ["O", "2i", 0.2824, 0.4552, 0.2065], ["O", "2i", 0.2815, 0.0839, 0.3606], ["O", "2i", 0.3332, 0.2291, 0.5765], ["O", "2i", 0.4354, 0.7254, 0.2639]], "relaxed_in": "r²SCAN+U (U = 1.7 eV on Mn)", "starting_structure": "a measured one from the Crystallography Open Database"}, "ground_state": {"method": "r²SCAN+U", "program": "dft", "energy_above_hull_meV_per_atom": 0, "magnetic_order": "ferrimagnetic"}, "notes_on_the_results": {"notes": ["Every transition is moved up by 1.04 eV, which makes the least direct gap 4.63 eV, as in HSE06. The band gap in HSE06 is 4.54 eV, and without phonons nothing is absorbed between the two.", "The transition across r²SCAN+U's least direct gap, at Γ, is weak: its Kane energy 2|p|²/m is 0.10 eV, as a mean over polarisations. That is summed over the 2 transitions within about 0.03 eV of the lowest. The first transition at that point whose mean Kane energy is 1 eV or more lies 2.23 eV higher.", "Direct absorption that is under 1 per μm, but can still matter in a thick piece, begins at the least direct gap of 4.63 eV.", "Some polarisation reaches 1 per μm at 5.15 eV, and at 5.43 eV all of them do, a spread of 0.29 eV. The first polarisation lies at 39° from b and the last at 56° from b, 86° apart.", "The remaining notes are on the crystal's structure and ground state.", "Its opposed Mn moments are equal, as in an antiferromagnet, and it counts as ferrimagnetic only because no symmetry relates their sites."]}, "run_times": {"this_property": ["HSE06 single point with band energies (31 atoms, 18 k-points, bands at 7 k-points, spin-polarised): 84 s on 16 vCPUs (AMD EPYC).", "r²SCAN+U single point with independent-particle optics, 2 runs (31 atoms, 120 k-points, spin-polarised): 82 s (1 k-point for the optics, 69 empty bands) and 25 min (100 empty bands) on 16 vCPUs (AMD EPYC).", "Together these used 7.4 vCPU-hours."]}}